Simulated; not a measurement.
{"formula": "Li4HfRuO6", "space_group": "C2", "property": "refractive index and optical absorption", "method": {"name": "r²SCAN by independent particles, moved to HSE06's gap, without excitons, local fields, phonons or spin–orbit coupling", "program": "dft", "known_error": "We have no test on magnets, and in our tests on 54 other crystals with direct gaps over 1.2 eV, it missed the refractive index measured below the gap by 3% on average."}, "notes": ["The onsets share the error of HSE06's gap. In our one test on a magnet of a 4d or 5d metal HSE06's gap was about 2 eV wider than the measured one, and in 44 magnetic insulators of 3d metals it missed by 0.7 eV on average.", "The remaining notes are on the crystal's structure and ground state.", "The magnetic orders were compared without spin–orbit coupling, which is strong on Ru, and can change which is lowest.", "r²SCAN can choose the wrong magnetic order, or give one to a crystal that really has none."], "caution": "Some of these results are doubtful; see the notes after them.", "values": {"refractive_index_at_long_wavelengths": 2.1, "electronic_permittivity": 4.41, "refractive_index_at_589_nm": 2.29, "refractive_index_at_589_nm_by_polarisation": {"nearly perpendicular to the ab plane": 2.06, "at 7° from a": 2.25, "along b": 2.56}, "birefringence_at_long_wavelengths": 0.171, "birefringence_at_589_nm": 0.497, "abbe_number": null, "onset_of_direct_absorption_at_1_per_μm_eV": 1.96, "onset_above_band_gap_eV": 0.2, "onset_of_direct_absorption_at_10_per_μm_eV": 2.3, "direct_absorption_at_589_nm_per_μm": 4.0, "efficiency_of_an_ideal_solar_cell_0.5_μm_thick_by_direct_absorption_percent": 17.8}, "structure": {"cell": {"a": 5.194, "b": 8.987, "c": 5.173, "beta": 109.26}, "sites": [["Li", "2a", 0, 0, 0], ["Li", "2a", 0, 0.3141, 0], ["Li", "2a", 0, 0.6855, 0], ["Li", "2b", 0, 0.1657, 0.5], ["Hf", "2b", 0, 0.4972, 0.5], ["Ru", "2b", 0, 0.8338, 0.5], ["O", "4c", 0.2306, 0.6693, 0.7358], ["O", "4c", 0.2465, 0.8351, 0.2634], ["O", "4c", 0.2439, 0.9859, 0.7376]], "relaxed_in": "r²SCAN", "starting_structure": "a calculated one from the Open Quantum Materials Database"}, "ground_state": {"method": "r²SCAN", "program": "dft", "energy_above_hull_meV_per_atom": 34, "magnetic_order": "antiferromagnetic"}, "notes_on_the_results": {"notes": ["Every transition is moved up by 1.50 eV, which makes the least direct gap 1.76 eV, as in HSE06. That is also its band gap.", "The transition across r²SCAN's least direct gap is forbidden or nearly so: its Kane energy 2|p|²/m is under 0.01 eV. No transition at that point up to 3.0 eV higher has a mean Kane energy of 1 eV.", "Some polarisation reaches 1 per μm at 1.82 eV, and each has done so by 2.64 eV. But they don't all reach it at once until 3.30 eV.", "Up to 9 eV, the mean ε₂, smoothed by 0.1 eV, has peaks of 1.3 at 2.3 eV, 0.49 at 3.4 eV, 3.0 at 4.9 eV and 6.3 at 7.3 eV.", "Light of 589 nm lies above the direct gap, so the index there is the real part of a complex one, which we haven't tested and which can change fast with the wavelength. The mean index doesn't rise from 656 nm to 486, where it is 2.25 and 2.05, so it has no Abbe number.", "Sunlight (AM1.5G) offers 20.7 mA/cm² above the band gap of 1.76 eV, of which a film 500 nm thick on a mirror, with no reflection at its front, absorbs 13.3. With only the radiative loss of a perfect absorber with that gap, a film's efficiency would be 17.8%. That is as uncertain as the absorption near the edge.", "The shift exceeds the gap that it corrects, so the strength of the absorption near the edge is uncertain. Where that absorption is strong, the index is uncertain too, even at long wavelengths. In a magnet one shift for all transitions is crude, and those within an ion's own shell, which colour many such crystals, are missing.", "HSE06 can hold up moments and open a false gap in a compound of a 4d or 5d metal that is really a metal, as many ruthenates and molybdates are.", "The remaining notes are on the crystal's structure and ground state.", "Without a U, the gap in r²SCAN of a compound with moments on an open d shell can be several times too narrow."]}, "run_times": {"this_property": ["HSE06 single point with band energies (24 atoms, 32 k-points, bands at 3 k-points, spin-polarised): 68 s on 16 vCPUs (Intel Xeon).", "r²SCAN single point with independent-particle optics (24 atoms, 384 k-points, 192-point k-mesh for the optics, 167 bands, k·p interpolation between the k-points, spin-polarised): 2.3 min on 16 vCPUs (Intel Xeon).", "r²SCAN single point with independent-particle optics (24 atoms, 384 k-points, 1 k-point for the optics, 47 empty bands, spin-polarised): 2.7 min on 16 vCPUs (Intel Xeon).", "Together these used 98 vCPU-minutes."]}}